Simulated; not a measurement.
{"formula": "KS3", "space_group": "P2_1/c", "property": "electronic permittivity and Born charges", "method": {"name": "HSE06 perturbation theory, with the ions held, on the structure from r²SCAN+rVV10", "program": "dft", "known_error": "In our tests of HSE06 on 19 crystals without moments, the electronic permittivity was typically 2% from the measured one, and at worst 35% too low."}, "notes": ["The indices and the reflectance, at normal incidence, hold well below the gap and above the vibrations, and the polarisability is by Clausius and Mossotti's relation. A single permittivity is a mean over directions, and the single index and the reflectance follow from the mean electronic permittivity. The principal indices are listed lowest first, and the birefringence is their spread.", "Tensors have x along a and y in the plane of a and b, and a Born tensor is that of the atom at its site's listed position, with a row for each direction of the field. An element's sites are numbered in the structure's order.", "The structure's stability wasn't tested in HSE06.", "The remaining notes are on the crystal's structure and ground state.", "The gap in r²SCAN+rVV10 is typically 20 to 30% too narrow, by our tests."], "caution": "Some of these results are doubtful; see the notes after them.", "values": {"electronic_permittivity": 3.87, "refractive_index": 1.97, "principal_refractive_indices": [1.872, 1.906, 2.112], "birefringence": 0.24, "reflectance_below_the_gap": 0.106, "electronic_polarisability_Å3_per_formula_unit": 12.4, "electronic_permittivity_tensor": [[3.66, 0, -0.35], [0, 3.63, 0], [-0.35, 0, 4.31]], "born_charges_e": [{"site": "K1", "mean": 1.18, "tensor": [[1.22, 0.07, -0.11], [-0.04, 1.17, -0.1], [-0.05, -0.15, 1.16]]}, {"site": "K2", "mean": 1.26, "tensor": [[1.27, -0.08, 0], [-0.06, 1.35, 0.01], [0.01, 0.25, 1.15]]}, {"site": "S1", "mean": 0.06, "tensor": [[-0.48, -0.17, -0.06], [0.33, -0.13, -0.03], [0.11, 0.17, 0.8]]}, {"site": "S2", "mean": -0.26, "tensor": [[-0.07, 0.28, -0.54], [0.36, -0.51, -0.06], [-0.22, -0.13, -0.21]]}, {"site": "S3", "mean": -1.16, "tensor": [[-0.8, -0.09, 0.45], [-0.13, -0.96, -0.21], [-0.29, -0.23, -1.71]]}, {"site": "S4", "mean": -1.13, "tensor": [[-0.82, -0.08, 0.19], [0.12, -1.11, 0.74], [-0.1, 0.09, -1.45]]}, {"site": "S5", "mean": 0.16, "tensor": [[-0.34, -0.41, -0.07], [-0.09, 0.16, -0.87], [0.23, -0.25, 0.65]]}, {"site": "S6", "mean": -0.11, "tensor": [[0.02, -0.46, 0.14], [-0.36, 0.04, -0.03], [0.32, 0.02, -0.4]]}]}, "structure": {"cell": {"a": 6.413, "b": 11.754, "c": 11.773, "beta": 106.44}, "sites": [["K", "4e", 0.2016, 0.1132, 0.4147], ["K", "4e", 0.2842, 0.6396, 0.4757], ["S", "4e", 0.0246, 0.0838, 0.838], ["S", "4e", 0.1121, 0.1816, 0.7168], ["S", "4e", 0.206, 0.1248, 0.0062], ["S", "4e", 0.2804, 0.6116, 0.0627], ["S", "4e", 0.431, 0.549, 0.2274], ["S", "4e", 0.4422, 0.1231, 0.7238]], "relaxed_in": "r²SCAN+rVV10", "starting_structure": "a calculated one from the Materials Project"}, "ground_state": {"method": "r²SCAN+rVV10", "program": "dft", "energy_above_hull_meV_per_atom": 1, "magnetic_order": "none"}, "notes_on_the_results": {"notes": ["Those differ slightly, which adds to the error of any difference between the runs, and can by itself fail a check.", "The field's k-mesh was a little too coarse. So HSE06's response is corrected by two thirds of the change that r²SCAN shows from that mesh to a converged one, since HSE06's electronic permittivity changed by about that share in our tests. Uncorrected, the mean electronic permittivity is 3.80."]}, "run_times": {"this_property": ["HSE06 single point (32 atoms, 6 k-points): 62 s on 16 vCPUs (Intel Xeon).", "HSE06 DFPT permittivity and Born charges with their ground state (32 atoms, 6 k-points): 17 min on 32 vCPUs (Intel Xeon).", "r²SCAN DFPT permittivity and Born charges with their ground state (32 atoms, 6 k-points): 3.4 min on 16 vCPUs (Intel Xeon).", "r²SCAN DFPT permittivity and Born charges with their ground state (32 atoms, 20 k-points, further k-points of its own for the field's response): 1.8 min on 16 vCPUs (Intel Xeon).", "Together these used 11 vCPU-hours."]}}